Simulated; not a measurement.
{"material": "amorphous SiO₂/largely crystalline HfO₂ with an oxide layer of Mo, at 3.6×10¹⁴ cations/cm²", "family": "thinner and thicker dipole layers between amorphous silica and largely crystalline hafnia", "design": {"dopant": "Mo", "codopant": null, "share": 50, "cations": 4}, "added_cations_1e14_per_cm2": {"Mo": 3.63}, "method": "Learned potentials made this structure. NEP89 quenched the two films, and PET-MAD relaxed them, and then, with every mass set to 25 u, melted the middle of the stack at 5000 K, held it at 3200 K for 4.5 ps, cooled it to 1400 K in 9 ps and then to 100 K, and relaxed it. r²SCAN at 500 eV (PAW, Γ point, dipole correction) then relaxed it for up to 12 steps, towards 0.12 eV/Å. Atoms tagged 0 stayed where the potentials put them, and those tagged 2 moved as one body. The undoped stacks' and crystalline oxides' values were calculated beforehand in the DFT code, with the same PAW files. A threshold shift is the vacuum step of a blank, which is the same stack with a layer of HfO₂, less this stack's. The blank's layer has as many cations as this one. What HSE06 adds to the blank is taken from a blank with eight. No cell was tested for whether bonds still join the silica to the hafnia.", "check_against_measurements": "At this dose the method failed its check. With La, Al and Y, mean shifts from the blank were 0.165 V off, where predicting no shift gives 0.166, though the three came out in the measured order. From the stack with no layer, which wasn't the check's zero, they were 0.05 V off. The measured values were interpolated or scaled from other doses, and the other elements and quantities are unchecked at this one. No measured shift was compared for Mo.", "limits": "There is no silicon channel, gate metal or fixed charge, and the layer was put at the interface by hand. The potentials have no explicit long-range electrostatics. PET-MAD's energies favour large dipoles more than r²SCAN's do, so it probably exaggerates differences between layers. The slab's free faces can set its gap. The melt's height is fixed by an assumed volume for each oxide, which the added thickness mostly repeats.", "note": "This is one small glass. Its step scatters from glass to glass by 0.6 to 1.2 V, depending on the layer, so only the mean of many is a prediction. A state's shares are as the DFT code divides it among the atoms, and another division would give other shares.", "zero_of_the_shifts": "The blank only adds HfO₂ to HfO₂, which should shift nothing, yet its vacuum step lies 0.21 ± 0.05 V from that of the stack with no layer, for an unknown cause. So the zero of these shifts is unsure by about that much, and those from the blank were mostly more negative than the measured ones. This layer's mean shift is negative from the blank and positive from the stack with no layer, so the calculation doesn't show which way it moves a threshold.", "r2SCAN": {"vacuum_step_hafnia_less_silica_eV": -0.733, "slab_gap_eV": 2.093, "highest_filled_state_shares": {"O": 0.94, "Si": 0.0, "Hf": 0.05, "Mo": 0.01}, "lowest_empty_state_shares": {"O": 0.38, "Si": 0.0, "Hf": 0.04, "Mo": 0.57}, "threshold_shift_V": 0.04, "largest_force_left_eV_per_angstrom": 1.318, "dopants": {"Mo": {"effective_coordination_number": 4.23, "oxygen_bond_angstrom": 1.812, "share_of_its_oxygens_on_Si": 0.0, "share_of_its_oxygens_on_Hf": 0.94}}, "Si_O_Si_bridges": 47, "oxygens_on_one_Si": 2, "O_O_bonds": 0}, "structure_from_the_learned_potentials": {"cell_angstrom": [10.5, 10.5, 29.0], "elements": "O Si O O Si O O O O O O O Si Si O O Si Si O O Si O O O O O O Si Si O Si Si O Si Si Si O Si O O O Si Si O O O O O Si Si O O Si Si O O O O O O Si O O O O Si O O O O Si O O O O Hf O O Hf O O O O O O O Hf O O O O O O Hf O O O O Hf O O O Hf Hf O O Hf Hf O O O O O O O O Hf O Hf O Hf Hf O Hf O Hf O Hf O Hf Hf O Hf O O Hf O Hf Hf O O Hf O Hf O Mo O Mo O O O O Mo O O Mo O O O O", "tags": "1110101000100111000001001001111110110001010111110001001000010100101100101222221122111122212121221122121111222111111212221222212121112121222112111111111111111111", "positions_angstrom": [[5.052, 4.718, 10.421], [1.938, 7.976, 12.082], [9.512, 2.454, 11.662], [10.174, 3.996, 5.405], [5.857, 1.337, 11.967], [6.128, 1.006, 5.882], [7.397, 1.035, 12.267], [4.032, 7.667, 8.506], [0.287, 7.834, 7.72], [8.171, 8.088, 8.07], [4.925, 0.222, 12.658], [9.475, 1.37, 5.796], [5.433, 10.312, 6.777], [3.585, 4.344, 9.695], [9.864, 8.401, 10.025], [9.575, 10.437, 11.517], [9.619, 8.668, 8.47], [2.504, 10.096, 7.038], [2.319, 4.42, 5.783], [2.261, 8.677, 6.236], [0.765, 8.012, 6.176], [6.996, 7.002, 10.197], [1.303, 0.606, 6.665], [10.314, 9.224, 5.565], [8.4, 8.08, 12.171], [5.412, 8.695, 6.459], [7.575, 3.194, 5.706], [2.245, 5.079, 11.963], [4.569, 9.25, 12.077], [5.636, 1.432, 10.362], [7.012, 7.281, 11.805], [8.647, 1.192, 11.25], [10.256, 4.239, 9.993], [4.936, 7.294, 7.202], [4.549, 3.763, 11.691], [10.15, 3.916, 11.572], [6.409, 2.52, 8.009], [6.594, 1.3, 9.07], [6.242, 6.45, 7.649], [3.461, 2.998, 10.664], [8.523, 5.543, 8.628], [9.676, 8.848, 11.562], [10.264, 0.127, 6.449], [8.087, 1.239, 9.715], [1.142, 3.939, 12.201], [1.118, 8.2, 19.479], [6.896, 6.006, 12.797], [5.794, 8.242, 12.272], [9.132, 2.937, 6.113], [0.816, 5.0, 6.037], [6.099, 10.469, 8.26], [2.18, 8.006, 10.476], [6.217, 2.586, 6.384], [9.75, 4.507, 8.502], [1.825, 6.469, 12.632], [9.269, 3.171, 7.717], [0.504, 5.069, 7.635], [4.152, 6.164, 6.325], [0.719, 6.55, 5.472], [4.35, 9.389, 10.479], [3.755, 4.588, 6.556], [3.642, 4.653, 12.699], [2.544, 9.824, 8.63], [3.454, 4.271, 8.12], [0.501, 8.596, 12.443], [7.463, 6.754, 8.642], [2.475, 5.33, 10.355], [7.782, 0.221, 15.184], [3.888, 0.28, 6.636], [4.923, 3.544, 6.057], [3.273, 8.691, 9.51], [9.679, 10.195, 7.912], [9.14, 0.5, 19.93], [2.678, 2.528, 21.575], [10.452, 2.52, 21.77], [4.082, 7.769, 22.065], [2.71, 0.771, 23.526], [7.962, 0.772, 23.527], [8.143, 5.112, 14.021], [2.856, 6.305, 17.861], [10.446, 6.016, 21.774], [7.956, 4.271, 23.541], [9.086, 4.357, 20.013], [5.834, 9.192, 18.536], [5.78, 8.196, 16.157], [8.112, 5.18, 17.49], [9.329, 4.267, 22.066], [2.706, 4.268, 23.536], [0.271, 0.765, 23.585], [10.343, 6.203, 17.928], [2.669, 6.014, 21.578], [0.028, 8.624, 16.798], [7.919, 6.014, 21.58], [4.658, 7.571, 17.8], [7.929, 2.53, 21.58], [10.452, 9.515, 21.767], [4.035, 4.069, 19.964], [3.318, 1.872, 18.042], [1.42, 2.519, 23.158], [7.959, 7.767, 23.531], [1.229, 0.302, 19.004], [5.517, 7.774, 23.595], [6.548, 9.847, 16.612], [8.403, 2.539, 19.284], [6.239, 6.342, 18.607], [8.276, 9.752, 17.856], [4.082, 4.271, 22.065], [6.671, 2.522, 23.162], [5.198, 9.519, 21.774], [1.458, 6.285, 15.533], [6.743, 3.853, 19.112], [9.306, 4.956, 12.443], [3.769, 7.736, 19.898], [3.362, 9.079, 17.608], [8.573, 3.117, 14.42], [0.267, 7.768, 23.59], [5.001, 2.536, 19.304], [5.522, 0.771, 23.588], [9.334, 7.765, 22.062], [5.515, 4.271, 23.594], [7.298, 9.871, 19.646], [4.088, 0.772, 22.062], [2.707, 7.767, 23.533], [6.666, 6.02, 23.166], [5.203, 2.523, 21.773], [8.113, 5.983, 19.374], [5.195, 6.022, 21.779], [2.875, 9.683, 19.379], [2.676, 9.518, 21.577], [2.013, 6.371, 19.631], [10.233, 9.514, 18.787], [6.748, 4.581, 15.514], [1.418, 9.515, 23.158], [8.851, 7.907, 19.792], [7.928, 9.518, 21.578], [1.518, 2.818, 18.945], [0.264, 4.266, 23.592], [9.339, 0.767, 22.06], [6.669, 9.519, 23.16], [4.081, 0.718, 20.014], [4.817, 5.752, 16.623], [1.415, 6.015, 23.162], [5.529, 2.826, 12.536], [2.905, 5.013, 16.256], [7.956, 2.24, 17.181], [6.322, 4.747, 17.239], [9.15, 6.464, 15.218], [8.665, 1.748, 15.612], [5.263, 3.232, 17.344], [2.483, 0.894, 15.539], [3.682, 3.358, 15.254], [1.294, 4.56, 19.754], [10.484, 6.91, 16.359], [3.195, 8.736, 12.774], [10.207, 2.492, 18.515], [3.695, 1.815, 16.219], [1.859, 3.743, 17.192], [10.278, 1.336, 15.85], [5.182, 0.772, 16.132], [6.687, 1.236, 19.467]]}, "structure_after_r2SCAN": {"cell_angstrom": [10.5, 10.5, 29.0], "elements": "O Si O O Si O O O O O O O Si Si O O Si Si O O Si O O O O O O Si Si O Si Si O Si Si Si O Si O O O Si Si O O O O O Si Si O O Si Si O O O O O O Si O O O O Si O O O O Si O O O O Hf O O Hf O O O O O O O Hf O O O O O O Hf O O O O Hf O O O Hf Hf O O Hf Hf O O O O O O O O Hf O Hf O Hf Hf O Hf O Hf O Hf O Hf Hf O Hf O O Hf O Hf Hf O O Hf O Hf O Mo O Mo O O O O Mo O O Mo O O O O", "tags": "1110101000100111000001001001111110110001010111110001001000010100101100101222221122111122212121221122121111222111111212221222212121112121222112111111111111111111", "positions_angstrom": [[4.94, 4.814, 10.398], [1.974, 8.073, 12.088], [9.888, 2.115, 11.511], [10.174, 3.996, 5.405], [5.867, 1.477, 11.938], [6.128, 1.006, 5.882], [7.432, 1.404, 12.242], [4.032, 7.667, 8.506], [0.287, 7.834, 7.72], [8.171, 8.088, 8.07], [4.995, 0.298, 12.597], [9.475, 1.37, 5.796], [5.433, 10.312, 6.777], [3.485, 4.375, 9.692], [9.885, 8.39, 10.022], [9.141, 10.194, 11.64], [9.619, 8.668, 8.47], [2.504, 10.096, 7.038], [2.319, 4.42, 5.783], [2.261, 8.677, 6.236], [0.765, 8.012, 6.176], [6.957, 7.029, 10.168], [1.303, 0.606, 6.665], [10.314, 9.224, 5.565], [8.509, 7.701, 12.178], [5.412, 8.695, 6.459], [7.575, 3.194, 5.706], [2.129, 5.158, 11.952], [4.652, 9.3, 12.052], [5.625, 1.519, 10.341], [6.985, 7.214, 11.784], [8.66, 1.13, 11.231], [10.188, 4.183, 10.0], [4.936, 7.294, 7.202], [4.468, 3.871, 11.68], [10.066, 3.728, 11.539], [6.409, 2.52, 8.009], [6.594, 1.3, 9.07], [6.242, 6.45, 7.649], [3.413, 3.036, 10.677], [8.523, 5.543, 8.628], [9.636, 8.694, 11.582], [10.264, 0.127, 6.449], [8.082, 1.205, 9.707], [0.961, 4.11, 12.286], [0.045, 8.441, 18.996], [6.611, 5.888, 12.633], [5.934, 8.355, 12.285], [9.132, 2.937, 6.113], [0.816, 5.0, 6.037], [6.099, 10.469, 8.26], [2.225, 8.041, 10.49], [6.217, 2.586, 6.384], [9.75, 4.507, 8.502], [1.809, 6.569, 12.626], [9.269, 3.171, 7.717], [0.504, 5.069, 7.635], [4.152, 6.164, 6.325], [0.719, 6.55, 5.472], [4.422, 9.383, 10.454], [3.755, 4.588, 6.556], [3.545, 4.746, 12.658], [2.544, 9.824, 8.63], [3.454, 4.271, 8.12], [0.529, 8.71, 12.412], [7.463, 6.754, 8.642], [2.322, 5.32, 10.326], [6.955, 0.255, 14.98], [3.888, 0.28, 6.636], [4.923, 3.544, 6.057], [3.306, 8.713, 9.507], [9.679, 10.195, 7.912], [8.102, 0.674, 19.595], [1.581, 2.707, 21.295], [9.356, 2.699, 21.49], [2.986, 7.949, 21.785], [1.614, 0.95, 23.246], [6.865, 0.951, 23.246], [7.622, 4.698, 13.853], [2.194, 6.221, 17.712], [9.349, 6.196, 21.494], [6.859, 4.45, 23.26], [7.913, 4.579, 19.717], [4.779, 9.397, 18.232], [4.68, 8.51, 15.802], [7.084, 5.692, 17.212], [8.232, 4.446, 21.785], [1.61, 4.448, 23.255], [-0.825, 0.944, 23.304], [9.83, 6.184, 17.628], [1.573, 6.193, 21.298], [-0.989, 8.538, 16.37], [6.823, 6.193, 21.3], [3.673, 7.768, 17.455], [6.832, 2.709, 21.299], [9.356, 9.694, 21.486], [3.012, 4.138, 19.686], [2.329, 1.841, 17.763], [0.323, 2.698, 22.877], [6.862, 7.947, 23.25], [0.244, 0.595, 18.83], [4.421, 7.953, 23.315], [5.479, 10.096, 16.342], [7.381, 2.704, 19.057], [5.05, 6.459, 18.424], [7.216, 9.867, 17.538], [2.986, 4.45, 21.784], [5.574, 2.702, 22.882], [4.102, 9.698, 21.493], [0.865, 6.399, 15.326], [5.732, 3.893, 18.48], [8.846, 4.395, 12.351], [2.674, 7.933, 19.638], [2.255, 9.152, 17.317], [8.415, 2.834, 14.639], [-0.829, 7.947, 23.31], [3.944, 2.661, 18.936], [4.425, 0.95, 23.307], [8.237, 7.945, 21.782], [4.418, 4.45, 23.314], [6.311, 10.02, 19.341], [2.991, 0.952, 21.781], [1.61, 7.946, 23.252], [5.569, 6.199, 22.885], [4.107, 2.702, 21.492], [6.884, 6.246, 19.186], [4.099, 6.201, 21.499], [1.846, 9.85, 19.096], [1.58, 9.697, 21.297], [0.974, 6.547, 19.271], [9.288, 9.862, 18.208], [6.04, 4.291, 15.278], [0.322, 9.694, 22.877], [7.718, 8.061, 19.505], [6.832, 9.697, 21.298], [0.542, 2.93, 18.691], [-0.832, 4.445, 23.311], [8.242, 0.946, 21.78], [5.572, 9.698, 22.879], [3.04, 0.878, 19.759], [4.143, 6.095, 15.977], [0.318, 6.194, 22.881], [5.484, 2.962, 12.528], [2.245, 4.974, 16.088], [6.959, 2.145, 17.0], [5.404, 4.973, 16.839], [8.557, 6.037, 14.938], [8.033, 1.463, 15.755], [3.81, 3.771, 17.06], [1.435, 0.926, 15.189], [2.574, 3.376, 14.751], [0.343, 4.689, 19.476], [9.793, 6.823, 16.036], [3.264, 8.81, 12.757], [9.181, 2.767, 18.256], [2.542, 1.962, 15.892], [1.034, 3.693, 16.868], [9.404, 0.691, 16.536], [4.17, 1.1, 15.889], [5.646, 1.393, 19.187]]}, "run_times": ["melt and quench of 2 cells with the learned potential PET-MAD, 64 runs (160 atoms): 2,015 to 5,347 s each on 4 vCPUs (AMD EPYC, Intel Xeon).", "r²SCAN relaxation, 128 runs (160 atoms): 120 to 696 s each on 16 vCPUs (AMD EPYC, Intel Xeon).", "HSE06 single point, 4 runs (160 atoms): 704 to 788 s each on 16 vCPUs (AMD EPYC, Intel Xeon)."]}